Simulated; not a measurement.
{"formula": "K2RhF6", "space_group": "P-3m1", "property": "effective masses", "method": {"name": "r²SCAN without spin–orbit coupling or phonons, as the bare bands' conductivity masses, averaged over each edge's carriers at 300 K", "program": "The DFT code and BoltzTraP2 26.3.1", "known_error": "We have no test on magnets or on bands as narrow as its electrons' and holes', whose masses depend strongly on the functional, and whose real carriers often hop as small polarons."}, "notes": ["A carrier's mass is the harmonic mean over directions.", "The distance to the next band is the least at one k-point, among the states within 0.1 eV of the edge.", "The moments are held in their order, which a real crystal may have lost at 300 K. Another order, even of nearly the same energy, can halve or double a heavy mass.", "Values are capped at 50 mₑ. A heavier mass is only rough, and the interpolation's noise can make it far too light.", "The remaining notes are on the crystal's structure and ground state.", "r²SCAN can choose the wrong magnetic order, or give one to a crystal that really has none."], "caution": "Some of these results are doubtful; see the notes after them.", "structure": {"cell": {"a": 5.716, "c": 4.61}, "sites": [["K", "2d", "1/3", "2/3", 0.286], ["Rh", "1a", 0, 0, 0], ["F", "6i", 0.1618, 0.8382, 0.7707]], "relaxed_in": "r²SCAN", "starting_structure": "a calculated one from the Materials Project"}, "values": {"electron_mass_mₑ": 13, "electron_masses_by_direction_mₑ": {"in the ab plane": 8.8, "along c": "over 50"}, "electron_density_of_states_mass_mₑ": 9.5, "effective_density_of_conduction_states_at_300_K_per_cm3": 7.4e+20, "distance_to_the_next_conduction_band_of_its_spin_eV": 2.22, "hole_mass_mₑ": 12, "hole_masses_by_direction_mₑ": {"in the ab plane": 8.0, "along c": "over 50"}, "hole_density_of_states_mass_mₑ": 16, "effective_density_of_valence_states_at_300_K_per_cm3": 1.6e+21, "distance_to_the_next_valence_band_of_its_spin_eV": 0.0}, "ground_state": {"method": "r²SCAN", "program": "dft", "energy_above_hull_meV_per_atom": 0, "magnetic_order": "antiferromagnetic"}, "notes_on_the_results": {"notes": ["Electrons: 8.77 mₑ in the ab plane and 4800 along c, with a harmonic mean of 13.1. Their density-of-states mass, with all bands and valleys, is 9.53 mₑ. At the edge's own wavevector, the next band of its spin lies 2.59 eV higher. Among the states within 0.1 eV of the edge, that vertical distance falls to about 2.22 eV.", "Holes: 8.01 mₑ in the ab plane and 350 along c, with a harmonic mean of 11.9. Their density-of-states mass, with all bands and valleys, is 16.2 mₑ. At the edge's own wavevector, the next band of its spin lies 0.19 eV lower. Among the states within 0.1 eV of the edge, that vertical distance falls to zero.", "The gap of these bands, 0.42 eV, is well under HSE06's, 2.25, so their edges may be other states than the real ones, or have other shapes.", "The magnetic cell is twice as large as the crystal's primitive cell. That folds the bands, so the next band can be the same one, brought from another wavevector.", "The remaining notes are on the crystal's structure and ground state.", "Learned potentials relaxed some other structures of this formula and put them higher, and DFT didn't calculate them, so one may still be lower.", "Without a U, the gap in r²SCAN of a compound with moments on an open d shell can be several times too narrow.", "The ground state leaves out spin–orbit coupling, which is strong on Rh, and can change or remove the moments, and with them the order and any gap."]}, "run_times": {"this_property": ["r²SCAN single point with band energies, 5 runs (18 atoms, 192 k-points, spin-polarised): from 11 s (bands at 31 k-points) to 44 s (bands at 320 k-points) on 16 vCPUs, summing to 2.0 min.", "BoltzTraP2, band interpolation and Boltzmann transport (18 atoms, 10 bands, 104 irreducible k-points): 6 s on 4 vCPUs (Intel Xeon).", "Together these used 32 vCPU-minutes."]}}